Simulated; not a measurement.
{"formula": "BiFeO4", "space_group": "I4_1md", "property": "electronic permittivity and Born charges", "method": {"name": "HSE06 perturbation theory, with the ions held, on the structure from r²SCAN+U (U = 2.5 eV on Fe), in its magnetic order", "program": "dft", "known_error": "In our tests of HSE06 on 15 magnetic insulators, beside four in which it gave no value or didn't finish, the electronic permittivity was typically 6% from the measured one, and no crystal's mean error was much over 10%, except in two compounds of Eu, whose values were 20 and 51% too high."}, "notes": ["The indices and the reflectance, at normal incidence, hold well below the gap and above the vibrations, and the polarisability is by Clausius and Mossotti's relation. A single permittivity is a mean over directions, and the single index and the reflectance follow from the mean electronic permittivity. The principal indices are listed lowest first, and the birefringence is their spread.", "Tensors have x along a and y in the plane of a and b, and a Born tensor is that of the atom at its site's listed position, with a row for each direction of the field. An element's sites are numbered in the structure's order.", "The structure's stability wasn't tested in HSE06.", "The values leave out spin–orbit coupling.", "The remaining notes are on the crystal's structure and ground state.", "In our tests on oxides, the gap in r²SCAN with a U missed measured ones by 0.5 eV on average, and was about as often too wide as too narrow.", "r²SCAN+U can choose the wrong magnetic order, or give one to a crystal that really has none."], "caution": "Some of these results are doubtful; see the notes after them.", "structure": {"cell": {"a": 6.758, "c": 6.381}, "sites": [["Bi", "4a", 0, 0, 0], ["Fe", "4a", 0, 0, 0.4835], ["O", "8b", 0, 0.3015, 0.5004], ["O", "8b", 0, 0.3111, 0.9858]], "relaxed_in": "r²SCAN+U (U = 2.5 eV on Fe)", "starting_structure": "a calculated one from the Open Quantum Materials Database"}, "values": {"electronic_permittivity": 5.91, "refractive_index": 2.43, "principal_refractive_indices": [2.381, 2.381, 2.527], "birefringence": 0.147, "reflectance_below_the_gap": 0.174, "electronic_polarisability_Å3_per_formula_unit": 10.8, "electronic_permittivity_tensor": [[5.67, 0, 0], [0, 5.67, 0], [0, 0, 6.39]], "born_charges_e": [{"site": "Bi", "mean": 5.27, "tensor": [[4.61, 0, 0], [0, 5.98, 0], [0, 0, 5.22]]}, {"site": "Fe", "mean": 4.23, "tensor": [[3.07, 0, 0], [0, 4.71, 0], [0, 0, 4.9]]}, {"site": "O1", "mean": -2.3, "tensor": [[-1.29, 0, 0], [0, -3.18, -0.1], [0, -0.28, -2.44]]}, {"site": "O2", "mean": -2.45, "tensor": [[-1.34, 0, 0], [0, -3.39, -0.05], [0, 0.14, -2.63]]}]}, "ground_state": {"method": "r²SCAN+U", "program": "dft", "energy_above_hull_meV_per_atom": 43, "magnetic_order": "antiferromagnetic"}, "notes_on_the_results": {"notes": ["Where the gap without exact exchange is narrow or closed, as it is here, HSE06's electronic permittivity can be far off. In our test on PbS, as HSE06 relaxed it, it was 24% too low."]}, "run_times": {"this_property": ["HSE06 single point (12 atoms, 4×4×4 k-mesh, spin-polarised): 1.7 min on 16 vCPUs (AMD EPYC).", "HSE06 DFPT permittivity and Born charges with their ground state (12 atoms, 4×4×4 k-mesh, 6×6×6 k-mesh for the field's response in a reduced basis, 8×8×8 k-mesh for the sum of the electric susceptibility, 3×3×3 k-mesh for the exact exchange in that response, spin-polarised): 26 min on 32 vCPUs (AMD EPYC).", "Together these used 14 vCPU-hours."]}}